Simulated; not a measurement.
{"formula": "C6H14Cl2FeNO5", "space_group": "P-1", "property": "magnetic ordering temperature, exchange couplings and magnons", "method": {"name": "r²SCAN+rVV10 fit to collinear orders' energies, with a classical Monte Carlo", "program": "The DFT code and UppASD 6.0.2", "known_error": "On insulators in our tests, it came within a quarter of the measured ordering temperature for 8 of 17, and was mostly too high."}, "notes": ["These values belong to the calculated collinear order, which may well not be the real one, and another order would have others.", "The couplings are from the energies of collinear orders, with the relaxed crystal held. 18 runs were made, in cells of up to 116 atoms. The k-meshes have 8 to 20 points.", "The model leaves out anisotropy, which can hold a collinear order against a small gain.", "The Curie–Weiss temperature is much rougher than an ordering temperature, and can have the wrong sign where couplings compete.", "A coupling's neighbours are the number of such pairs that an atom of its first site has, on average.", "With the same couplings, quantum spins S would have mean-field and Curie–Weiss temperatures (S + 1)/S times as large as these classical ones.", "For Cr, Mn, Fe and Ni, r²SCAN's couplings are about 1.2 to 2.2 times too strong (judging by Alaei et al., arXiv:2504.15764). Classical spins order too low, which partly hides that in the temperature.", "The remaining notes are on the crystal's structure and ground state.", "Without a U, the gap in r²SCAN+rVV10 of a compound with moments on an open d shell can be several times too narrow.", "r²SCAN+rVV10 can choose the wrong magnetic order, or give one to a crystal that really has none."], "values": {"neel_temperature_K": null, "mean_field_temperature_K": null, "curie_weiss_temperature_K": -95, "model_keeps_the_order": false, "magnon_bandwidth_meV": null, "mean_spins_with_what_they_induce_μB": {"Fe": 5.0}, "chief_couplings": [{"pair": "Fe–Fe", "distance_Å": 5.51, "neighbours": 1, "spins": "opposed", "J_meV": -12.3}, {"pair": "Fe–Fe", "distance_Å": 5.54, "neighbours": 1, "spins": "opposed", "J_meV": -10.7}, {"pair": "Fe–Fe", "distance_Å": 7.14, "neighbours": 2, "spins": "parallel", "J_meV": -0.07}, {"pair": "Fe–Fe", "distance_Å": 8.07, "neighbours": 1, "spins": "opposed", "J_meV": -1.3}]}, "structure": {"cell": {"a": 7.138, "b": 8.554, "c": 9.795, "alpha": 91.77, "beta": 98, "gamma": 94.03}, "sites": [["N", "2i", 0.0679, 0.2387, 0.3015], ["H", "2i", 0.0123, 0.2764, 0.2039], ["H", "2i", 0.0381, 0.8202, 0.5164], ["H", "2i", 0.0273, 0.3758, 0.9949], ["H", "2i", 0.0829, 0.4668, 0.3917], ["H", "2i", 0.1342, 0.9398, 0.664], ["H", "2i", 0.1107, 0.0177, 0.2151], ["H", "2i", 0.1623, 0.7204, 0.0001], ["H", "2i", 0.2237, 0.5962, 0.6254], ["H", "2i", 0.2473, 0.3386, 0.4752], ["H", "2i", 0.2462, 0.067, 0.3801], ["H", "2i", 0.2837, 0.422, 0.3144], ["H", "2i", 0.3232, 0.7294, 0.7613], ["H", "2i", 0.3102, 0.1591, 0.2308], ["H", "2i", 0.3693, 0.7619, 0.591], ["Fe", "2i", 0.374, 0.2378, 0.8334], ["C", "2i", 0.094, 0.8195, 0.6261], ["C", "2i", 0.1788, 0.3765, 0.3767], ["C", "2i", 0.1927, 0.111, 0.2802], ["C", "2i", 0.2614, 0.7201, 0.6526], ["C", "2i", 0.398, 0.9632, 0.9902], ["C", "2i", 0.4515, 0.4678, 0.0593], ["O", "2i", 0.0694, 0.645, 0.9465], ["O", "2i", 0.2766, 0.0308, 0.9132], ["O", "2i", 0.3591, 0.3378, 0.0373], ["O", "2i", 0.3708, 0.8405, 0.0534], ["O", "2i", 0.4747, 0.5514, 0.1691], ["Cl", "2i", 0.078, 0.2974, 0.7536], ["Cl", "2i", 0.462, 0.1412, 0.6386]], "relaxed_in": "r²SCAN+rVV10", "starting_structure": "a measured one from the Crystallography Open Database"}, "ground_state": {"method": "r²SCAN+rVV10", "program": "dft", "energy_above_hull_meV_per_atom": 121, "magnetic_order": "antiferromagnetic"}, "notes_on_the_results": {"notes": ["They are fitted to E = −Σ J e·e over pairs of unit vectors, so a positive J favours parallel spins. There are 7 couplings, out to 8.4 Å, which take in those of longer bonds. Of the couplings, 3 are too small to tell from none, and taken as none. The fit misses the energies by 0.03 meV per spin, where those energies span 25 meV per spin.", "All of one atom's couplings add up to: Fe +24.2 meV. In such a sum each counts as positive where it favours this order. In the model, parallel spins lie 24 meV per spin above this order, with the structure held.", "Cooled in UppASD, the model ends in another collinear order, 0.15 meV per spin below this order. That gain is 1.2% of the cooled state's energy. In that state the Fe–Fe pairs at 7.14 Å that are parallel in this order have a mean cosine of −1.00.", "In a classical Monte Carlo (UppASD) the cooled state orders at 27 K, against 95 K in mean field. Since that state isn't the collinear order that was calculated, neither of its temperatures is given as a value.", "The remaining notes are on the crystal's structure and ground state.", "Its volume ends 6% smaller than in the measured structure from which it began. The calculation leaves out thermal and zero-point expansion."]}, "run_times": {"this_property": ["r²SCAN+rVV10 single point, 18 runs (spin-polarised): from 18 s (58 atoms, 20 k-points) to 34 s (116 atoms, 12 k-points) on 16 vCPUs (AMD EPYC), summing to 8.0 min.", "UppASD, classical Heisenberg Monte Carlo temperature scan with the model's ground state (2 spins and 5 couplings per cell, supercells of some thousands of spins): 51 s on 16 vCPUs (AMD EPYC).", "Together these used 2.3 vCPU-hours."]}}